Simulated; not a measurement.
{"title": "A matched pair for the selective deposition of Mo: Mo(CO)₆, with aniline as the inhibitor, on TiN(100) and on SiO₂", "precursor": "Mo(CO)₆ [hexacarbonylmolybdenum]", "inhibitor": "aniline", "co-reactant": "H₂ [hydrogen]", "series": ["Selective deposition: each precursor, after aniline, on two surfaces. The first is bare TiN(100), and the second is amorphous SiO₂ with 4.1 OH per nm²", "Selective deposition: Mo(CO)₆ [hexacarbonylmolybdenum], after each inhibitor, on two surfaces. The first is bare TiN(100), and the second is amorphous SiO₂ with 4.1 OH per nm²"], "method": "Plane-wave PAW DFT, on periodic slabs. Learned potentials quenched any glass and proposed the poses and paths, and r²SCAN+rVV10 refined the lowest, so it gives the structures, bond lengths and charges. The other functionals' energies are single points on those structures, with hybrids only where the slab has a gap. A lower pose or path may exist, and only a few sorts of first reaction were searched. On a layer those were up to three sorts at what is left of the surface, and one attack on the inhibitor.", "known_errors": "Such calculations failed our test of whether they predict a measured selectivity. A kinetic rule, which we fixed beforehand, turned their energies into a call of growth on one surface, on the other, or with no selectivity. It was right for 22 of 50 published cases (44%), where always saying “no selectivity” is right for 25. Of the 25 selective cases it got 6 and had 3 backwards, and it called 9 of the other 25 selective. Where all the functionals agreed it was right for 19 of 38. On 24 further cases it got 11, as does that same guess. This tests the slabs, the energies and that rule together, and says nothing of any one energy's accuracy. The simpler comparisons of rates that are given here weren't tested themselves, and neither they nor the methods' agreement should be read as a forecast of whether or where a film grows. Each surface is one small, ideal patch, which is taken to stay as it is. A rate is that of the most reactive site that was found, however scarce, so a face with few such sites can seem as reactive as one with many. Steps, grain boundaries, dirt, later reactions, the precursor's decomposition in the gas and the growth of nuclei are left out, so a ratio of first steps' rates isn't a film's selectivity. This method's transition states missed our check against measurements: r²SCAN+rVV10 put 18 of 19, mostly of small molecules on silicon and metals, lower against the gas than experiments do, and was off by 0.38 eV on average (76% of their mean size, or 3.7 decades in a rate at 250 °C), and rev-vdW-DF2 by 0.30 eV (59%). A second check judged r²SCAN+rVV10's mean errors by pass marks that we fixed beforehand. Its measurements are mostly of small molecules, and its desorptions mostly of weakly bound ones, near 200 K. The 55 free-energy barriers to desorption from metals were 22% off, mostly too high, which passes, but is no better than guessing one value for all (rev-vdW-DF2 was 30% off, mostly too low, and misses). Without Au and Ag r²SCAN+rVV10's error is 32%, which would miss. The 31 on bare oxides and graphite were 18% off, which passes (rev-vdW-DF2 was 29% off, and misses). The 20 prefactors of desorption were 1.5 decades off, mostly too high, which only just passes, but is no better than guessing one value for all. The 16 free-energy barriers to a first reaction on metals were 26% off, mostly too low, which misses (rev-vdW-DF2 was 26% off, mostly too low, and misses). The 14 free-energy barriers to a layer's decomposition on metals were 51% off, mostly too high, which misses, and is no better than guessing one value for all (rev-vdW-DF2 was 50% off, and misses). The worst was four times too high, in a perfect layer that left its fragments no free site, and 3 more layers gave no value. The 10 chances that a precursor reacts at a collision were 4.2 decades off, too high in 8, which misses, and is no better than guessing one value for all (rev-vdW-DF2 was 4.0 decades off, too high in 8, and misses). About half of those references are our estimates from the dose that saturates a face, whereas the calculation is for its best site. The 12 chances that H₂ or CH₄ reacts at a collision with a metal were 1.6 decades off, too high in 12, which passes (rev-vdW-DF2 was 1.0 decades off, too high in 10, and passes). The 43 full layers' densities were 27% off, which misses. On metals the outcome was right for 42 of 43 molecules that react on heating, and 18 of 27 that leave whole, which misses. Another 5 of its slowest cases hadn't ended. No rate was checked for a precursor of Mo, Ru or Hf, on a native oxide, or for any precursor on a layer. The SiO₂ slab isn't in its lowest form. The values here count from the slab as it was prepared, unless they say otherwise.", "definitions": "Energies are electronic ones, in eV, with no zero-point term. A binding energy, a top and a reaction energy count from the surface and the molecule apart, and are negative where they lie lower. A reaction's top is its highest saddle, or what stands in for one, and its products may lie higher still. Its barrier is that top above the whole molecule's bound state, as it's given. No barrier was searched between that state and the gas or a path's start, so the desorption barrier is taken as the binding's size. A reaction's values are those of the site where its path was followed, and its product may lie lower at another. A table of the fastest reaction's rates takes each method's own fastest at each temperature. But on a layer each reaction's way in from the gas was followed too, and gives the top where it's the harder step. A layer's loss counts from the intact layer, with any co-reactant apart. It's that of one of the better-held molecules, so a weaker one may go sooner, and the last ones later. A method that has no value for it is given r²SCAN+rVV10's in the fates. Those and the uptakes are a freshly dosed layer's, before any co-reactant. A star marks what is bound to the surface, and ·H a molecule or ligand that has taken up a hydrogen.", "rates": {"about": "Rates are by transition-state theory, from each named method's energies on r²SCAN+rVV10's structures, with a value for each temperature. The spread is the range of the methods' logarithms. rev-vdW-DF2 and optB88-vdW are close kin, so their agreement shows little. Gases are ideal, with their translation, rigid rotation, symmetry number and spin. Calculated vibrations are r²SCAN+rVV10's harmonic ones, of the whole molecule and of the surface's light atoms that it engages. A small imaginary one counts as real, and any under 50 cm⁻¹ is raised to that. Estimated vibrations come from a rule of ours, which turns a gas's rigid motions into soft vibrations and is fitted to calculated ones, so their prefactors are only typical ones. On 919 calculated states, most of them outside that fit, it misses the free energy's thermal part by 12% on average (about 13-fold in a rate at 280 °C), and by far more with bulky ligands, so it's shifted to match a like calculated state where there is one. For a bulky precursor that is bonded or reacting on an insulator's layer, that shift instead comes from fits of ours to how tightly its structure is held, made on about 4,000 calculated states. With each face left out in turn, they miss those states' thermal part by 5% on average (about threefold in a rate at 250 °C). They're less sure in the most crowded states, and at a top that is no saddle. On a conductor's layer the same fits are used, and are less sure, since they were made on insulators. They're corrected there by half of their mean miss on the clean face, for that precursor or else for others. Every site is taken to cover 0.2 nm², to match the calculated one, to ignore its neighbours and to trap each molecule that strikes it while it's empty. Desorption follows from that by detailed balance. “At once” marks a constant over kT/h, about 10¹³ s⁻¹, where this theory fails and no spread is given. A reaction's rate is how fast an unreacted site is converted for good, if that were its only reaction. A product can fall back until its by-product leaves, or until a further step uses it up, which is assumed to take a second. Only the time that a site spends unreacted is counted, so a rate can exceed that step's. A layer's group that leaves as a molecule counts as lost only once it's in the gas. An H atom that splits off an arriving molecule on a metal is assumed not to return. The rate includes the wait for a molecule, so it can't exceed the collisions, and methods that all reach that limit may still differ on the barrier. Tunnelling, other conformers and a weakly bound molecule's free gliding are left out, so the spread isn't the whole error. These are single steps on an ideal face, and not rates of growth.", "celsius": [150, 250, 350], "pressures_Pa": {"precursor": 10, "inhibitor": 100, "co-reactant": 100}}, "surfaces": {"TiN(100)": {"is": "bare TiN(100)", "work_function_eV": {"r²SCAN+rVV10": 2.79}}, "SiO₂": {"is": "amorphous SiO₂ with 4.1 OH per nm²", "note": "This is one patch of 1.5 nm² of one glass, whose sites differ from each other and from other patches'. It has strained small rings, and hollows about 5 Å deep.", "slab's_band_edges_from_the_vacuum_eV": {"r²SCAN+rVV10": {"highest_filled": -8.15, "lowest_empty": -1.93}, "HSE06-D3(BJ)": {"highest_filled": -9.09, "lowest_empty": -1.75}}}}, "precursor_on_the_clean_surfaces": {"TiN(100)": {"whole_molecule": {"held_by": "2 bonds between its C and the face's Ti and 4 bonds between its O and the face's Ti", "shortest_distances_Å": {"its C to the face's Ti": 2.12, "its O to the face's Ti": 2.11}, "its_most_stretched_bond": "Mo–C, by 9%", "bader_charge_of_the_bound_molecule_e": -1.31, "binding_energy_eV": {"r²SCAN+rVV10": -1.66, "rev-vdW-DF2": -1.1, "optB88-vdW": -1.33, "spread": "0.56 eV (34%)"}, "vibrations": "calculated", "desorption": {"log10_prefactor_per_second_at_250_C": 19.5, "log10_rate_constant_per_second": {"r²SCAN+rVV10": [0.3, 4.0, 6.5], "rev-vdW-DF2": [7.0, 9.4, 11.0], "optB88-vdW": [4.2, 7.2, 9.1], "spread": [6.7, 5.4]}}}, "fastest_reaction_by_r²SCAN+rVV10_at_250_C": {"equation": "Mo(CO)₆ → Mo(CO)₅* + CO* (one of its paths)", "doubts": ["Some of these results are doubtful; see the notes after them."], "sort": "scission of its Mo–CO bond", "lengths_at_its_top_Å": {"Mo–C, parting": 2.5}, "bader_charge_of_the_gas's_atoms_at_its_end_e": -1.59, "reaction_energy_eV": {"r²SCAN+rVV10": -2.49, "rev-vdW-DF2": -1.81, "optB88-vdW": -2.11, "spread": "0.68 eV (27%)"}, "vibrations": "calculated", "log10_prefactor_per_second_at_250_C": 13.7, "notes_on_the_results": {"doubts": ["Its saddle is DFT's version of a proposed path's top, and wasn't joined to the reactants and the product, so a higher one may lie on the way.", "Its reaction energy is that of a lower form of the product, to which no way was calculated."]}}, "other_reactions": [{"equation": "Mo(CO)₆ → MoC₆O₆*, with new covalent bonds", "no_result": "DFT followed it, but its top, its product or its rate was unsound, so its values are left out. As calculated it wasn't clearly faster than those that are given, though it might be."}, {"equation": "Mo(CO)₆ → Mo(CO)₅* + CO* (one of its paths)", "doubts": ["Some of these results are doubtful; see the notes after them."], "r²SCAN+rVV10": {"reaction_energy_eV": -2.49}, "notes_on_the_results": {"doubts": ["Its saddle is very loose, or another motion's.", "Its reaction energy is that of a lower form of the product, to which no way was calculated."]}}]}, "SiO₂": {"cell": "1.45 nm², 101 atoms before the gas, 1×1 k-points and 540 eV", "whole_molecule": {"held_by": "2 hydrogen bonds between its O and the face's H", "shortest_distances_Å": {"its O to the face's H": 1.9}, "bader_charge_of_the_bound_molecule_e": 0.0, "binding_energy_eV": {"r²SCAN+rVV10": -0.76, "rev-vdW-DF2": -0.64, "optB88-vdW": -0.95, "HSE06-D3(BJ)": -0.89, "ωB97M-V": -0.78, "spread": "0.31 eV (41%)"}, "vibrations": "calculated", "desorption": {"log10_prefactor_per_second_at_250_C": 17.6, "log10_rate_constant_per_second": {"r²SCAN+rVV10": [9.9, 11.4, 12.3], "rev-vdW-DF2": [11.3, 12.5, "at once"], "optB88-vdW": [7.5, 9.5, 10.8], "HSE06-D3(BJ)": [8.3, 10.1, 11.3], "ωB97M-V": [9.6, 11.1, 12.2], "spread": [3.8, 3.0, null]}}}, "fastest_reaction_by_r²SCAN+rVV10_at_250_C": {"equation": "Mo(CO)₆ → Mo(CO)₅* + CO", "sort": "loss of its CO to the gas", "lengths_at_its_top_Å": {"Mo–C, parting": 3.02, "Mo–O, forming": 2.88}, "reaction_energy_with_the_by_product_in_the_gas_eV": {"r²SCAN+rVV10": 0.25, "rev-vdW-DF2": 0.41, "optB88-vdW": 0.06, "HSE06-D3(BJ)": 0.16, "ωB97M-V": 0.05, "spread": "0.36 eV (144%)"}, "desorption_barrier_of_the_by_product_eV": {"r²SCAN+rVV10": 0.11, "rev-vdW-DF2": 0.09, "optB88-vdW": 0.14, "HSE06-D3(BJ)": 0.12, "ωB97M-V": 0.11, "spread": "0.05 eV (45%)"}, "vibrations": "calculated", "log10_prefactor_per_second_at_250_C": 13.3}}}, "inhibitor_on_the_clean_surfaces": {"TiN(100)": {"whole_molecule": {"held_by": "1 bond between its N and the face's Ti", "shortest_distances_Å": {"its N to the face's Ti": 2.37}, "bader_charge_of_the_bound_molecule_e": -0.05, "binding_energy_eV": {"r²SCAN+rVV10": -1.35, "rev-vdW-DF2": -1.16, "optB88-vdW": -1.31, "spread": "0.19 eV (14%)"}, "vibrations": "calculated", "desorption": {"log10_prefactor_per_second_at_250_C": 17.6, "log10_rate_constant_per_second": {"r²SCAN+rVV10": [2.8, 5.7, 7.6], "rev-vdW-DF2": [5.0, 7.5, 9.1], "optB88-vdW": [3.2, 6.0, 7.9], "spread": [2.2, 1.8, 1.5]}}}, "fastest_reaction_by_r²SCAN+rVV10_at_250_C": {"equation": "aniline → NHPh* + H*, by N–H scission, with the H going to the face's N", "doubts": ["Some of these results are doubtful; see the notes after them."], "sort": "scission of its N–H bond at the face's N", "lengths_at_its_top_Å": {"N–H, parting": 1.37, "H–N, forming": 1.25}, "bader_charge_of_the_gas's_atoms_at_its_end_e": -0.31, "reaction_energy_eV": {"r²SCAN+rVV10": -0.71, "rev-vdW-DF2": -0.42, "optB88-vdW": -0.57, "spread": "0.29 eV (41%)"}, "vibrations": "calculated and estimated", "log10_prefactor_per_second_at_250_C": 12.7, "notes_on_the_results": {"doubts": ["By r²SCAN+rVV10 at 250 °C its H could return within a second, so its rate holds only if that H is carried off."]}}, "other_reactions": [{"equation": "aniline → C₆H₆N* + H*, by C–H scission, on the face's metal atoms", "doubts": ["Some of these results are doubtful; see the notes after them."], "r²SCAN+rVV10": {"reaction_energy_eV": -0.55}, "notes_on_the_results": {"doubts": ["Its reaction energy is that of a lower form of the product, to which no way was calculated."]}}, {"equation": "aniline → C₆H₆N* + H*, by C–H scission, with the H going to the face's N", "r²SCAN+rVV10": {"reaction_energy_eV": -0.03}, "notes_on_the_results": {"doubts": ["At 250 °C its product mostly falls back."]}}]}, "SiO₂": {"cell": "1.45 nm², 101 atoms before the gas, 1×1 k-points and 540 eV", "whole_molecule": {"held_by": "1 hydrogen bond between its N and the face's H", "shortest_distances_Å": {"its N to the face's H": 1.73}, "bader_charge_of_the_bound_molecule_e": 0.11, "binding_energy_eV": {"r²SCAN+rVV10": -1.13, "rev-vdW-DF2": -1.03, "optB88-vdW": -1.3, "HSE06-D3(BJ)": -1.16, "ωB97M-V": -1.17, "spread": "0.27 eV (24%)"}, "vibrations": "calculated", "desorption": {"log10_prefactor_per_second_at_250_C": 17.4, "log10_rate_constant_per_second": {"r²SCAN+rVV10": [7.5, 9.0], "rev-vdW-DF2": [6.3, 8.5, 9.9], "optB88-vdW": [5.8, 7.7], "HSE06-D3(BJ)": [7.2, 8.8], "ωB97M-V": [7.1, 8.7]}}}, "fastest_reaction_by_r²SCAN+rVV10_at_250_C": {"equation": "OH* + aniline → NHPh* + H₂O", "doubts": ["Some of these results are doubtful; see the notes after them."], "sort": "condensation of its N–H with the face's O–H group", "lengths_at_its_top_Å": {"N–H, parting": 1.34, "O–H, parting": 1.34, "Si–N, forming": 1.85, "H–O, forming": 1.18}, "desorption_barrier_of_the_by_product_eV": {"r²SCAN+rVV10": 0.5, "rev-vdW-DF2": 0.38, "optB88-vdW": 0.46, "HSE06-D3(BJ)": 0.39, "ωB97M-V": 0.47, "spread": "0.12 eV (24%)"}, "vibrations": "calculated", "log10_prefactor_per_second_at_250_C": 11.8, "notes_on_the_results": {"doubts": ["An approximate top stands in for its transition state, so its rate is rough.", "Its top is a saddle that a separate search of ours found, and wasn't converged again here."]}}, "other_reactions": [{"equation": "aniline → NHPh* + H*, by N–H scission, opening one of the face's Si–O bonds", "r²SCAN+rVV10": {"reaction_energy_eV": -0.46}, "notes_on_the_results": {"doubts": ["At 250 °C its product mostly falls back."]}}]}}, "inhibitor_layers": {"TiN(100)": {"form": "a layer of C₆H₆N from aniline, held by N–Ti bonds (aniline → C₆H₆N* + ½ H₂)", "doubts": ["Some of these results are doubtful; see the notes after them."], "molecules_in_the_cell": 8, "height_Å": 6.5, "bonds_to_the_face": {"N–Ti": {"for_each_molecule": 1.0, "mean_Å": 1.97}}, "share_of_the_face_hidden_from_above": 0.92, "widest_opening_from_above_Å": 0.9, "widest_opening_with_one_missing_Å": 2.0, "energy_of_adding_the_first_eV": {"r²SCAN+rVV10": -1.27, "rev-vdW-DF2": -0.99, "optB88-vdW": -1.19, "spread": "0.28 eV (22%)"}, "loss_by_H₂": {"equation": "C₆H₆N* + H₂ → aniline + H*", "note": "In r²SCAN+rVV10 its top is crossed far faster than this, and the rate is set by the escape of what leaves.", "reaction_energy_with_the_by_product_adsorbed_eV": {"r²SCAN+rVV10": -0.02, "rev-vdW-DF2": 0.06, "optB88-vdW": 0.09, "spread": "0.11 eV"}, "reaction_energy_with_the_by_product_in_the_gas_eV": {"r²SCAN+rVV10": 1.66, "rev-vdW-DF2": 1.6, "optB88-vdW": 1.86, "spread": "0.26 eV (16%)"}, "vibrations": "calculated", "log10_rate_per_molecule_per_second": {"r²SCAN+rVV10": [-11.3, -7.4, -4.8], "rev-vdW-DF2": [-10.7, -6.9], "optB88-vdW": [-13.8, -9.4, -6.5]}}, "notes_on_the_results": {"doubts": ["The program warned of the cell with 4 molecules (density in vacuum).", "The program warned of the cell with 5 molecules (density in vacuum).", "The program warned of the cell with 6 molecules (density in vacuum).", "The program warned of the cell with 7 molecules (density in vacuum).", "The program warned of the cell with 8 molecules (density in vacuum).", "The program warned of the cell with 9 molecules (density in vacuum).", "The program warned of the layer with a hole (density in vacuum)."]}}, "SiO₂": {"form": "a layer of C₆H₆N from aniline, held by N–Si bonds, in place of some of the face's OH (aniline + OH* → C₆H₆N* + H₂O)", "molecules_in_the_cell": 5, "molecules_per_nm2": 3.4, "bonds_to_the_face": {"N–Si": {"mean_Å": 1.7}}, "hydrogen_bonds": {"the face's O–H to its N": {"for_each_molecule": 0.2, "mean_Å": 1.78}, "its N–H to the face's O": {"for_each_molecule": 0.2, "mean_Å": 2.17}}, "share_of_the_face_hidden_from_above": 0.81, "widest_opening_from_above_Å": 3.2, "widest_opening_with_one_missing_Å": 4.3, "energy_of_adding_the_first_eV": {"r²SCAN+rVV10": 0.11, "rev-vdW-DF2": 0.12, "optB88-vdW": -0.07, "HSE06-D3(BJ)": -0.05, "ωB97M-V": 0.0, "spread": "0.19 eV (173%)"}, "notes_on_the_results": {"doubts": ["By r²SCAN+rVV10 this form wouldn't be taken up in 100 s at 100 Pa and then stay for a second, between 100 and 300 °C, so the layer may not form.", "At 200 °C, with the inhibitor at 100 Pa and what it gives off at 0.1 Pa, this layer's free energy is about 0.4 eV a cell above that of a layer of 1 molecule, by r²SCAN+rVV10 and a lone molecule's thermal terms. So it would fill only with more of the inhibitor, or less of that gas."]}}}, "precursor_on_a_full_layer": {"TiN(100)": {"cell": "1.78 nm², with 264 atoms in the slab and its layer, 2×2 k-points and a cutoff of 540 eV", "not_searched": ["The clean face's reaction Mo(CO)₆ → MoC₆O₆*, with new covalent bonds wasn't searched here."], "whole_molecule": {"held_by": "no bond or hydrogen bond, going by distances", "shortest_distances_Å": {"its C to an inhibitor's H": 2.57}, "bader_charge_of_the_bound_molecule_e": -0.02, "binding_energy_eV": {"r²SCAN+rVV10": -0.32, "rev-vdW-DF2": -0.24, "optB88-vdW": -0.42, "spread": "0.18 eV (56%)"}, "vibrations": "estimated", "desorption": {"log10_rate_constant_per_second": {"r²SCAN+rVV10": ["at once", "at once", "at once"], "rev-vdW-DF2": ["at once", "at once", "at once"], "optB88-vdW": [12.7, "at once", "at once"]}}}}, "SiO₂": "It wasn't calculated, since this layer isn't shown to stay at any of these temperatures, by any of the methods."}, "precursor_on_a_layer_with_one_molecule_missing": {"TiN(100)": {"cell": "1.78 nm², with 251 atoms in the slab and its layer, 2×2 k-points and a cutoff of 540 eV", "not_searched": ["The clean face's reaction Mo(CO)₆ → MoC₆O₆*, with new covalent bonds wasn't searched here."], "whole_molecule": {"held_by": "no bond or hydrogen bond, going by distances", "shortest_distances_Å": {"its O to an inhibitor's H": 2.46}, "height_of_its_Mo_above_the_undisturbed_layer's_highest_heavy_atom_Å": 1.8, "bader_charge_of_the_bound_molecule_e": -0.05, "binding_energy_eV": {"r²SCAN+rVV10": -0.64, "rev-vdW-DF2": -0.48, "optB88-vdW": -0.75, "spread": "0.27 eV (42%)"}, "vibrations": "estimated", "desorption": {"log10_prefactor_per_second_at_250_C": 16.4, "log10_rate_constant_per_second": {"r²SCAN+rVV10": [10.1, 11.4, 12.2], "rev-vdW-DF2": [12.1, 12.9, "at once"], "optB88-vdW": [8.8, 10.3, 11.3], "spread": [3.3, 2.6, null]}}}, "fastest_reaction_by_r²SCAN+rVV10_at_250_C": {"equation": "[C₆H₆N]* + Mo(CO)₆ → [C₆H₆N]Mo(CO)₅* + CO, where the inhibitor's group is in square brackets", "sort": "an attack at a lone pair of the inhibitor's N", "lengths_at_its_top_Å": {"Mo–C, parting": 2.8, "Mo–N, forming": 2.84}, "reaction_energy_with_the_by_product_in_the_gas_eV": {"r²SCAN+rVV10": 0.5, "rev-vdW-DF2": 0.83, "optB88-vdW": 0.5, "spread": "0.33 eV (66%)"}, "desorption_barrier_of_the_by_product_eV": {"r²SCAN+rVV10": 0.12, "rev-vdW-DF2": 0.1, "optB88-vdW": 0.17, "spread": "0.07 eV (58%)"}, "vibrations": "estimated", "log10_prefactor_per_second_at_250_C": 10.2}, "other_reactions": [{"equation": "Mo(CO)₆ → Mo(CO)₅* + CO*", "doubts": ["Some of these results are doubtful; see the notes after them."], "r²SCAN+rVV10": {"reaction_energy_eV": 0.26}, "notes_on_the_results": {"doubts": ["No barrier was found.", "At 250 °C its product mostly falls back.", "That nothing hinders its way from the gas is the learned potential's finding alone."]}}]}, "SiO₂": "It wasn't calculated, since this layer isn't shown to stay at any of these temperatures, by any of the methods."}, "comparison": {"about": "These are calculated steps on ideal slabs, and no forecast of whether or where a film grows, even where the methods agree. A rule that we built on such steps called 22 of 50 published cases of selective deposition rightly (44%), where always saying “no selectivity” gets 25. What follows comes from the same states as the rates above. The precursor's uptake is how often an empty site gains it for at least a second. Where the bound molecule stays that long, every collision is assumed to count, less any that a calculated saddle before that state turns back. Otherwise it's the collisions times the chance of its likeliest reaction that leaves its central atom there. It has a range where a product can fall back or carry that atom off, or where the whole molecule, if it ignored its neighbours, would fill most sites but leaves within a second, as the further step that uses that state up takes a second or no time. Where r²SCAN+rVV10 has a by-product leave within that second, its calculated exit is the further step, and gives no range. By our own criterion the inhibitor stays where a lone molecule takes the layer's form within 100 s at 100 Pa, and then can't return to the gas within a second. A form that loses an H to a metal, or an acidic one to a bare metallic nitride's N or a metal's adsorbed O (whose hop to the metal is assumed), stays instead unless it's over 0.2 eV uphill in free energy, with that H adsorbed or gone as H₂ at 0.1 Pa, and always where we lack the H's energy. The layer is then taken to be complete, unless heat removes one of its molecules, or takes one over the top of a scission on a metal (other than a β hydrogen's), within a second, which may only thin it, and the precursor then has no rate. Nor has it where a form that wouldn't last crosses such a top, or loses one of two fragments other than H, sooner than it returns to the gas. Otherwise, where no form stays the surface is taken to be clean, though a few molecules may still break there, and where only another form does, whose layer wasn't calculated, the precursor has no rate. A layer is full by our own cut-off on what a further molecule gains, and a missing molecule's site is as it was before the inhibitor came. Further bonds, cross-links and reactions of a molecule's leftover ligands are left out, and only a few sorts of loss were searched. A form that has given off a by-product is assumed not to return, though on a hydroxylated oxide it might, by taking a neighbouring OH's proton.", "the_inhibitor's_fate": {"TiN(100)": {"note": "These leave out its decomposition, which has no calculated rate.", "r²SCAN+rVV10": ["stays unless it decomposes", "stays unless it decomposes", "stays unless it decomposes"], "rev-vdW-DF2": ["stays unless it decomposes", "stays unless it decomposes", "stays unless it decomposes"], "optB88-vdW": ["stays unless it decomposes", "stays unless it decomposes", "stays unless it decomposes"]}, "SiO₂": {"r²SCAN+rVV10": ["reacts too slowly to stay", "reacts too slowly to stay", "reacts too slowly to stay"], "rev-vdW-DF2": ["reacts too slowly to stay", "reacts too slowly to stay", "reacts too slowly to stay"], "optB88-vdW": ["reacts too slowly to stay", "reacts too slowly to stay", "reacts too slowly to stay"], "HSE06-D3(BJ)": ["reacts too slowly to stay", "reacts too slowly to stay", "reacts too slowly to stay"], "ωB97M-V": ["reacts too slowly to stay", "reacts too slowly to stay", "reacts too slowly to stay"]}}, "log10_of_the_precursor's_uptake_on_TiN(100)_over_that_on_SiO₂": {"without the inhibitor": {"r²SCAN+rVV10": [9.9, 8.8, 7.8], "rev-vdW-DF2": [11.5, "7.5 to 9.5", "3.9 to 7.8"], "optB88-vdW": [7.1, 6.4, "3.2 to 6.1"], "spread": [4.6]}}, "at_250_C": {"the inhibitor": "By r²SCAN+rVV10, on TiN(100) the inhibitor stays unless it decomposes, and on SiO₂ it reacts too slowly to stay. On TiN(100) the layer's form lasts only if the H that it loses is carried off. On TiN(100) no rate is given for the layer's loss by heat. On SiO₂ the inhibitor would react in about 10^4.9 s, so a longer dose or a slightly lower barrier would leave some of it. On SiO₂ the inhibitor's own barrier is rough, as its top is no saddle.", "without the inhibitor": "By r²SCAN+rVV10, on TiN(100) the precursor is taken up by reacting (Mo(CO)₆ → Mo(CO)₅* + CO* (one of its paths)), at about 10^4 s⁻¹. On TiN(100) part of that reaction's way has no calculated top, so the rate may be too high. On SiO₂ the precursor is taken up by reacting (Mo(CO)₆ → Mo(CO)₅* + CO), at about 10^-5 s⁻¹. Its calculated uptake is at least tenfold faster on TiN(100) by all 3 methods."}}, "run_times": {"about": "Measured hours of all the calculations that this pair draws on, most of which other records share. A card is a GPU.", "programs": ["dft", "dft", "PET-MAD-S 1.6.0", "simple-dftd3 1.7"], "r²SCAN+rVV10": {"core_hours": 1785.69}, "rev-vdW-DF2": {"core_hours": 160.82}, "optB88-vdW": {"core_hours": 175.53}, "HSE06-D3(BJ)": {"core_hours": 2.68, "card_hours": 0.11}, "ωB97M-V": {"core_hours": 6.82, "card_hours": 0.22}, "searches, and other runs": {"core_hours": 636.36, "card_hours": 0.23}}}